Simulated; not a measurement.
{"formula": "Li2Nb2OsIrGa2", "space_group": "P-4m2", "property": "plasma frequency and Fermi velocity", "method": {"name": "r²SCAN", "program": "The DFT code and BoltzTraP2 26.3.1", "known_error": "In our tests on 28 metals, its plasma frequencies missed the measured ones by 13% in the median and were mostly too high, most of all in the magnets Fe and FeSn, at 1.7 and 2.6 times the measured."}, "notes": ["BoltzTraP2 interpolated the bands from 168 irreducible k-points. The sums over the Fermi surface are at 300 K, without spin–orbit coupling. The plasma frequency is Drude's, unscreened. All electrons are taken to have one mean free path λ, which isn't calculated. Correlations that make electrons heavier are left out."], "structure": {"cell": {"a": 4.342, "c": 6.124}, "sites": [["Li", "1a", 0, 0, 0], ["Li", "1c", 0.5, 0.5, 0.5], ["Nb", "2g", 0, 0.5, 0.2491], ["Os", "1b", 0.5, 0.5, 0], ["Ir", "1d", 0, 0, 0.5], ["Ga", "2g", 0, 0.5, 0.7544]], "relaxed_in": "r²SCAN", "starting_structure": "a calculated one from the Open Quantum Materials Database"}, "values": {"plasma_frequency_eV": 3.72, "rms_fermi_velocity_1e5_m_per_s": 3.61, "resistivity_times_mean_free_path_1e-16_ohm_m2": 13.6, "lowest_plasma_frequency_eV": 3.66, "highest_plasma_frequency_eV": 3.75, "resistivity_times_mean_free_path_along_best_axis_1e-16_ohm_m2": 13.4, "resistivity_times_mean_free_path_along_worst_axis_1e-16_ohm_m2": 14.0}, "ground_state": {"method": "r²SCAN", "program": "dft", "energy_above_hull_meV_per_atom": 0, "magnetic_order": "none"}, "notes_on_the_results": {"notes": ["The plasma frequency is 3.75 eV in the ab plane and 3.66 along c, with a root mean square of 3.72. On their own k-mesh, these sums have 0.59 states per eV and atom at the Fermi level.", "The resistivity times λ is 13.4 × 10⁻¹⁶ Ω m² in the ab plane and 14.0 along c, with a harmonic mean of 13.6."]}, "run_times": {"this_property": ["r²SCAN single point with band energies, 2 runs (8 atoms, 392 k-points): 21 s (bands at 168 k-points) and 26 s (bands at 75 k-points) on 4 vCPUs (Intel Xeon).", "r²SCAN single point with band energies (8 atoms, 392 k-points, bands at 320 k-points): 23 s on 16 vCPUs (Intel Xeon).", "BoltzTraP2, band interpolation and Boltzmann transport, 2 runs (8 atoms, 4 bands): 3 s (168 irreducible k-points) and 4 s (75 irreducible k-points) on 4 vCPUs (AMD EPYC).", "Together these used 9.7 vCPU-minutes."]}}